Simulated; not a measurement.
{"formula": "Co2SbBr8", "space_group": "C2/m", "property": "refractive index and optical absorption", "method": {"name": "r²SCAN+U+rVV10 by independent particles, moved to HSE06's gap, without excitons, local fields, phonons or spin–orbit coupling", "program": "dft", "known_error": "We have no test on magnets, and in our tests on 54 other crystals with direct gaps over 1.2 eV, it missed the refractive index measured below the gap by 3% on average."}, "notes": ["HSE06 can hold up moments and open a false gap in a compound that is really a metal, as many with one d electron or a mixed valence are.", "The onsets share the error of HSE06's gap. In our tests on 44 magnetic insulators of 3d metals, HSE06 missed the measured gap, mostly an edge of absorption, by 0.7 eV on average, and was usually too wide.", "The remaining notes are on the crystal's structure and ground state.", "In our tests on five chlorides and bromides, the gap in r²SCAN with a U was up to 1.5 eV too narrow.", "r²SCAN+U+rVV10 can choose the wrong magnetic order, or give one to a crystal that really has none."], "caution": "Some of these results are doubtful; see the notes after them.", "structure": {"cell": {"a": 13.662, "b": 7.642, "c": 6.451, "beta": 90.64}, "sites": [["Co", "4i", 0.1719, 0, 0.5883], ["Sb", "2a", 0, 0, 0], ["Br", "4i", 0.1753, 0, 0.2126], ["Br", "4i", 0.3368, 0, 0.6804], ["Br", "8j", 0.0787, 0.242, 0.7408]], "relaxed_in": "r²SCAN+U+rVV10 (U = 2.3 eV on Co)", "starting_structure": "a calculated one from the Alexandria database"}, "values": {"refractive_index_at_long_wavelengths": 2.92, "electronic_permittivity": 8.52, "refractive_index_at_589_nm": 2.0, "refractive_index_at_589_nm_by_polarisation": {"at 15° from c": 1.71, "along b": 1.88, "at 16° from a": 2.36}, "birefringence_at_long_wavelengths": 0.949, "birefringence_at_589_nm": 0.648, "abbe_number": null, "onset_of_direct_absorption_at_1_per_μm_eV": 0.64, "onset_above_band_gap_eV": 0.13, "onset_of_direct_absorption_at_10_per_μm_eV": 0.65, "direct_absorption_at_589_nm_per_μm": 4.8, "efficiency_of_an_ideal_solar_cell_0.5_μm_thick_by_direct_absorption_percent": 13.7}, "ground_state": {"method": "r²SCAN+U+rVV10", "program": "dft", "energy_above_hull_meV_per_atom": 95, "magnetic_order": "antiferromagnetic"}, "notes_on_the_results": {"notes": ["Every transition is moved up by 0.35 eV, which makes the least direct gap 0.64 eV, as in HSE06. The band gap in HSE06 is 0.51 eV, and without phonons nothing is absorbed between the two.", "The transition across r²SCAN+U+rVV10's least direct gap is weak: its Kane energy 2|p|²/m is 0.05 eV, as a mean over polarisations. No transition at that point up to 3.0 eV higher has a mean Kane energy of 1 eV. But absorption is strong just above that gap, so the transition across the least direct gap doesn't describe the edge.", "Up to 8 eV, the mean ε₂, smoothed by 0.1 eV, has 5 peaks, of which the lowest in energy and the most prominent are 8.8 at 1.3 eV, 1.2 at 2.6 eV, 4.7 at 4.8 eV and 3.8 at 6.0 eV.", "Light of 589 nm lies above the direct gap, so the index there is the real part of a complex one, which we haven't tested and which can change fast with the wavelength. The mean index rises by 0.5948 from 656 to 486 nm, for an Abbe number of 1.7, which doesn't count, since the crystal absorbs at or near those wavelengths.", "Sunlight (AM1.5G) offers 66.4 mA/cm² above the band gap of 0.51 eV, of which a film 500 nm thick on a mirror, with no reflection at its front, absorbs 59.4 by direct transitions. With only the radiative loss of a perfect absorber with that gap, a film's efficiency would be 13.7%. That is as uncertain as the absorption near the edge.", "The shift exceeds the gap that it corrects, so the strength of the absorption near the edge is uncertain. Where that absorption is strong, the index is uncertain too, even at long wavelengths. In a magnet one shift for all transitions is crude, and those within an ion's own shell, which colour many such crystals, are missing. Local fields would lower the index and the absorption most for light polarised perpendicular to its chains. If p, d or f levels of Sb form a band edge, spin–orbit coupling mixes them, which can brighten a weak or forbidden transition, though not one that parity forbids.", "The remaining notes are on the crystal's structure and ground state.", "The crystal's relaxation moved far from the starting structure."]}, "run_times": {"this_property": ["HSE06 single point with band energies, 4 runs (22 atoms, 16 k-points, spin-polarised): from 41 s (bands at 6 k-points) to 75 s (bands at 10 k-points) on 32 vCPUs, summing to 3.6 min.", "PBEsol+U single point, 2 runs (22 atoms, 4 k-points, spin-polarised): 6 to 7 s each on 4 vCPUs (AMD EPYC).", "PBEsol+U search for the lowest filling of the orbitals (22 atoms, 4 k-points, spin-polarised, light settings): 25 s on 4 vCPUs (AMD EPYC).", "r²SCAN+U+rVV10 single point with independent-particle optics (22 atoms, 128 k-points, 64-point k-mesh for the optics, 243 bands, k·p interpolation between the k-points, spin-polarised): 2.7 min on 16 vCPUs (Intel Xeon).", "r²SCAN+U+rVV10 single point with independent-particle optics (22 atoms, 128 k-points, 1 k-point for the optics, 49 empty bands, spin-polarised): 2.2 min on 16 vCPUs (Intel Xeon).", "Together these used 3.3 vCPU-hours."]}}